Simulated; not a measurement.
{"step": "Cu(Me-amd)* + H* → Cu* + HMe-amd*", "covered_by": "H*, 24 in the cell, or 16.4 a nm²", "abbreviations": {"HMe-amd": "N,N'-dimethylacetamidine, C4H10N2", "Me-amd": "N,N'-dimethylacetamidinate, C4H9N2"}, "face": "θ-CuAl₂(001)", "about": "Part of a network of reactions for the thermal atomic layer deposition of CuAl2 on itself. The slab was cut from the crystal at rev-vdW-DF2's lattice (a = 6.044, c = 4.870 Å), and is 7.1 Å thick, with its lowest 55% of atoms held and Al outermost. In rev-vdW-DF2 it had the lowest surface energy of 29 endings of 9 low-index faces that aren't polar, each in its smallest cell, at chemical potentials midway between those of the film's equilibria with its two neighbouring solids. In rev-vdW-DF2's tests of this slab with Cl, CO and an adatom, a finer k-mesh than the energies' moved an energy of adsorption by up to 0.07 eV (5.8%), a wider cell (where the site was the same) by 0.02 eV (1.8%), and more held layers by 0.10 eV (8.0%), where the percentages are of those energies' mean size. The film is taken to be this form of the crystal, though it may grow in another, or be amorphous.", "method": "Plane-wave PAW DFT in our DFT code. rev-vdW-DF2 made the structures and vibrations, from starts that learned potentials proposed, and r²SCAN+rVV10, optB88-vdW and RPBE are single points on those structures. optB88-vdW is close kin to rev-vdW-DF2, so their agreement shows little. RPBE has no dispersion, so it binds large fragments too weakly, to the slab and to each other. A star marks what is adsorbed. Energies are electronic, with no zero-point energy unless they say so. PET-MAD ran with D3 dispersion. The slab is Al64Cu24, with its lowest 48 atoms held, in a cell of 1.46 nm² by 25 Å, with a dipole correction. Its k-mesh is 3×3 for structures and 3×3 for energies, which are extrapolated from a Gaussian smearing of 0.2 eV. Each energy had a search for lower electronic states. rev-vdW-DF2's also tested for a magnet, and the other methods have spin only where it found one. In a bond or a structure the slab's atoms are marked (s) and the layer's (l), and z is from the slab's highest atom under the layer alone. Atoms count as bonded within 1.22 times the sum of their covalent radii plus 0.1 Å, and hollows of different stacking aren't told apart. Wavenumbers are with the slab held still, so by the reduced mass the stretch of a bond to one of its atoms is too low, by up to about half where that atom is much the lighter. The layer is held still too, so the stretch of a heavy atom's bond to one of its light atoms can be several times too low. The layer's copies are spectators, and whatever the equation names is added to them. Every structure has that same count, which stay whole on the slab but are arranged anew, and its energy is taken against the layer alone, as its own search arranged it, which needn't be the lowest way. What is added can squeeze the spectators into the rest of a small cell, which can cost more than on a wide face at this coverage. Only a metal atom that is added, bare or in a complex, may bond to spectators, and not if one of its ligands is their like. Any other bond to one counts as another species, and so as another step. Whether such a layer would form, or last at a process's temperature, isn't tested here. Each reactant and product is at its lowest found, in a cell of its own with the whole layer. But Cu(Me-amd)* was sought by landing the free molecule, so a lower form may lie behind a barrier. A path may pass through such a form, and the values still count from the given one.", "the_layer_alone_in_rev-vdW-DF2": {"copies_by_their_bonds": {"H to 2 Al": 12, "H to 1 Al": 11, "H to 1 Al and 1 Cu": 1}, "copies_under_a_slab_atom": 2, "it_rebuilds_the_face": "It moves atoms of the slab by up to about 1.5 Å."}, "search": "The learned potential PET-MAD began 32 scans, tried tops in 80 further arrangements of the spectators, and refined the lowest. DFT tried 2 of its lowest paths, and a lower one may exist. Moves between sites, of the spectators too, are taken to be faster than the step.", "known_errors": ["Against 15 barriers of small molecules on Ru, Rh, Ir and NiAl, derived from measurements (three are those of functionals that match molecular beams, one of them RPBE), the mean absolute error was 0.41 eV (46% of the mean size) in rev-vdW-DF2, 0.50 (55%) in r²SCAN+rVV10, 0.35 (39%) in optB88-vdW and 0.16 (18%) in RPBE. On average rev-vdW-DF2 put the 7 from the gas 0.56 eV (77%) too low, the 5 splittings on the surface 0.29 eV (31%) too low and the 3 recombinations 0.28 eV (22%) too high. In rev-vdW-DF2, 29 differences between them of over 0.2 eV (0.87 on average) were 58% off, and 86% had the right sign. So rev-vdW-DF2 missed our pass mark (0.2 eV and 25%, with differences under 50% off and 85% right in sign). RPBE met it. Trends between faces are barely tested. No measured case had a halogen, a precursor or a large ligand, or was on Mo or a silicide.", "In all 26 whole reactions that were checked against tabulated enthalpies (of metal halides, carbonyls and RuO₄), all four methods put the way from the gaseous precursor to the film too far uphill, by a mean 1.6 to 1.9 eV a molecule (47% to 57% of the mean size). Their spread doesn't show this error, and how it's shared among the steps is unknown.", "That check is of clean faces. Among spectators only two values were checked, water's binding among O on Ru and CO's barrier to burning among O on Rh (with 0.44 of a layer, against the measured 0.5), and the mean absolute error was 0.18 eV (20% of the mean size) in rev-vdW-DF2, 0.33 (37%) in r²SCAN+rVV10, 0.18 (21%) in optB88-vdW and 0.27 (30%) in RPBE. These are too few for a pass.", "A lower arrangement may exist. A fragment that is no step's reactant has seldom had such a start.", "Of 161 random states and tops on covered faces, a search twice as long from another seed found one lower by over 0.1 eV for 29 (18%), by 1.12 eV at most, and only a higher one for 25. It found one for 1 of the 2 that had none.", "In 14 random cases with no spin in the narrower cells, VASP's r²SCAN+rVV10 gave the saddles' heights over their two ends within 0.008 eV of this program's on average (1.0% of their mean size), and 0.04 eV at worst."], "outcome": "The top is a saddle that was converged on DFT's forces, with a negative curvature along its mode. DFT relaxations from its two sides gave the structures before and after it. Those could stop at 0.05 eV/Å, so either may be a shelf and no true minimum. It's the highest point of a path of several stages, not all of which DFT followed.", "top_above_the_reactants_eV": {"covered": {"rev-vdW-DF2": 2.47, "r²SCAN+rVV10": 2.35, "optB88-vdW": 2.64, "RPBE": 2.48, "range": "0.29 eV, 12% of their mean size (0.29 eV without RPBE)"}}, "rates": {"about": "By transition-state theory, at kT/h over the highest in free energy of the top and the two sides, with no tunnelling, diffusion or count of equivalent paths. Where two fragments meet, a constant is per site, and is to be multiplied by both coverages. The adsorbate's atoms vibrate harmonically on a rigid slab, with imaginary modes and those under 50 cm⁻¹ raised to that, which understates the entropy of what is loosely bound. They leave out the layer's own vibrations and the entropy of its arrangements. The products apart have no energy here, so no rise to them is counted.", "°C": [200, 300, 400], "forward": {"rev-vdW-DF2_zero_point_change_to_the_top_eV": -0.07, "rev-vdW-DF2_prefactor_over_the_top_at_300_°C_per_s": "1.4e+13", "log10_rate_constant_per_s": {"rev-vdW-DF2": [-12.5, -7.9, -4.8], "r²SCAN+rVV10": [-11.2, -6.9, -3.9], "optB88-vdW": [-14.3, -9.4, -6.0], "RPBE": [-12.5, -8.0, -4.8], "range": [3.1, 2.5, 2.1], "range_without_RPBE": [3.1, 2.5, 2.1]}}}, "in_rev-vdW-DF2": {"apart": {"Cu(Me-amd)*": "Cu to 4 Al and 1 Cu; N to 1 Al (×2); Cu to a spectator's H (×2)", "H*": "H to 1 Al"}, "along_the_path": {"before": {"eV_against_the_top_on_the_structures_mesh": -1.32, "parting_Cu1–N12_Å": 2.17, "forming_N6–H17_Å": 2.52, "bonded": "Cu to 4 Al and 1 Cu; N to 1 Al (×2); H to 1 Al and 1 Cu; Cu to a spectator's H"}, "top": {"eV_against_the_top_on_the_structures_mesh": 0.0, "parting_Cu1–N12_Å": 2.16, "forming_N6–H17_Å": 1.36, "bonded": "Cu to 4 Al and 1 Cu; N to 1 Al (×2); H to 2 Al; Cu to a spectator's H"}, "after": {"eV_against_the_top_on_the_structures_mesh": -1.47, "parting_Cu1–N12_Å": 1.97, "forming_N6–H17_Å": 1.03, "bonded": "Cu to 4 Al and 1 Cu; N to 1 Al; Cu to a spectator's H"}}, "at_the_top": {"bonds_to_the_slab_Å": {"Cu1–Cu(s)": [2.4], "Cu1–Al(s)": [2.41, 2.53, 2.61, 2.67], "N6–Al(s)": [2.08], "N12–Al(s)": [2.04], "H17–Al(s)": [1.98, 2.0]}, "own_bonds_Å": {"C2–N6": 1.49, "N6–C7": 1.37, "C7–C8": 1.5, "Cu1–N12": 2.16, "C7–N12": 1.36, "N12–C13": 1.48, "N6–H17": 1.36}, "bader_charge_e": -1.03, "bader_charges_e": {"Cu1": -0.28, "C2": 0.27, "N6": -1.22, "C7": 0.88, "C8": 0.02, "N12": -1.3, "C13": 0.3}, "work_function_eV": {"the_layer_alone": 5.3, "with_it": 4.17}, "wavenumbers_cm-1": "1364i 90 98 115 124 137 148 178 189 202 215 232 253 282 352 362 429 516 538 577 774 932 962 992 999 1048 1086 1098 1110 1124 1159 1317 1326 1348 1403 1411 1419 1426 1447 1447 1455 1465 2927 2933 2947 3000 3014 3025 3042 3053 3064", "to_the_nearest_spectators_Å": ["Cu1–H(l) 1.65", "H3–H(l) 1.73", "H15–H(l) 1.99"], "structure_Å": "Cu1 0.00 0.00 0.28; C2 2.90 -2.38 2.05; H3 3.79 -1.96 1.58; H4 3.12 -3.43 2.30; H5 2.68 -1.81 2.97; N6 1.76 -2.27 1.11; C7 0.53 -2.47 1.70; C8 0.42 -3.29 2.95; H9 -0.51 -3.86 2.95; H10 0.43 -2.65 3.85; H11 1.25 -4.00 3.02; N12 -0.57 -1.89 1.15; C13 -1.77 -1.87 2.02; H14 -1.51 -1.49 3.02; H15 -2.50 -1.19 1.59; H16 -2.22 -2.86 2.12; H17 2.19 -3.10 0.13; Cu(s) 0.15 -0.38 -2.09; Al(s) 1.08 1.75 -1.21; Al(s) 2.01 -1.32 -0.73; Al(s) -1.88 0.78 -1.01; Al(s) -0.88 -2.26 -0.83; Al(s) 1.46 -4.74 -0.74; H(l) -1.23 1.04 0.65; H(l) 5.24 -1.72 0.66; H(l) -2.86 -0.39 -0.21"}}, "notes": ["The clean face's top is no saddle."], "doubts": ["Some of these results are doubtful; see the notes after them."], "notes_on_the_results": {"doubts": ["Cu(Me-amd)*, with the layer, moves an atom of the slab by about 1.24 Å, so it doesn't simply lie on the face as that was cut.", "In rev-vdW-DF2 2 of 5 starts of Cu(Me-amd)* didn't stay as they were. The lowest of those became Cu* + Me-amd*, 0.61 eV below the given state, which may be short-lived.", "On PET-MAD 13 of 112 starts of Cu(Me-amd)* broke up, so it may split where it reaches the slab, as most of those starts put it in a ready hole in the layer. Its state is only the lowest that stayed whole.", "In rev-vdW-DF2 1 of 5 starts of Cu(Me-amd)* on the clean face didn't stay as they were. The lowest of those became Cu* + Me-amd*, 0.28 eV below the given state, which may be short-lived.", "H*, with the layer, moves an atom of the slab by about 1.46 Å, so it doesn't simply lie on the face as that was cut.", "The top, with the layer, moves an atom of the slab by about 1.35 Å, so it doesn't simply lie on the face as that was cut.", "The clean face's top moves an atom of the slab by 0.84 Å, so it doesn't simply lie on the face as that was cut.", "Past the top the new bond has formed, but the products are still joined. DFT didn't follow the rest of the way, so the barrier may be too low."]}, "run_times": ["a search for a fragment's layers with the learned potential PET-MAD (123 atoms): 1,637 s on 16 vCPUs (AMD EPYC).", "anneals by molecular dynamics, and relaxations with a learned potential, and not DFT (112 atoms): 185 s on one shared H100.", "relaxations with a learned potential, and not DFT (112 atoms): 1 s on one shared H100.", "rev-vdW-DF2 relaxation of a slab in our DFT code, 5 runs (112 atoms): 61 to 495 s each on 16 vCPUs (AMD EPYC, Intel Xeon).", "rev-vdW-DF2 single point on a slab in our DFT code, with a search for lower electronic states, 4 runs (112 to 129 atoms): 98 to 405 s each on 16 vCPUs (AMD EPYC, Intel Xeon).", "a search for a fragment's poses with the learned potential PET-MAD (104 atoms): 930 s on 16 vCPUs (AMD EPYC).", "a search for a step's saddles with the learned potential PET-MAD, 2 runs (105 to 129 atoms): 2,879 to 3,176 s each on 16 vCPUs (AMD EPYC, Intel Xeon).", "a search for a fragment's poses among spectators with the learned potential PET-MAD (128 atoms): 1,873 s on 16 vCPUs (AMD EPYC).", "rev-vdW-DF2 search for a saddle and its ends in our DFT code, with the learned potential PET-MAD choosing the steps (129 atoms): 1,329 s on 32 vCPUs (AMD EPYC).", "r²SCAN+rVV10 single point on a slab in our DFT code, with a search for lower electronic states, 2 runs (112 to 129 atoms): 186 to 347 s each on 16 vCPUs (AMD EPYC, Intel Xeon).", "optB88-vdW single point on a slab in our DFT code, with a search for lower electronic states, 2 runs (112 to 129 atoms): 63 to 233 s each on 16 vCPUs (AMD EPYC, Intel Xeon).", "RPBE single point on a slab in our DFT code, with a search for lower electronic states, 2 runs (112 to 129 atoms): 53 to 142 s each on 16 vCPUs (AMD EPYC, Intel Xeon).", "rev-vdW-DF2 force constants of an adsorbate by finite differences in our DFT code, 3 runs (129 atoms): 1,336 to 3,040 s each on 16 vCPUs (Intel Xeon)."]}